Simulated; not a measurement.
{"formula": "GeO2", "space_group": "P4_2/mnm", "property": "relaxed structure and ground state", "method": {"name": "revPBE", "program": "dft", "in_general": "The crystal is relaxed with density functional theory in a plane-wave PAW code, using revPBE, a GGA functional, with spin. DFT starts from a learned potential's guess (PET-MAD or PET-OMat) where that lies near the starting structure, and from the starting structure too where the guess goes far. A few collinear magnetic orders are tried wherever a moment survives, and the relaxation keeps the starting symmetry unless such an order lowers it. All this is at 0 K, for perfectly ordered crystals, without zero-point energy, spin–orbit coupling, a Hubbard U or long-range dispersion forces."}, "structure": {"cell": {"a": 4.523, "c": 2.912}, "sites": [["Ge", "2a", 0, 0, 0], ["O", "4f", 0.3077, 0.3077, 0]], "relaxed_in": "revPBE", "starting_structure": "a measured one from the Crystallography Open Database", "before_relaxation": {"space_group": "P4_2/mnm", "cell": {"a": 4.397, "c": 2.863}, "sites": [["Ge", "2a", 0, 0, 0], ["O", "4f", 0.3063, 0.3063, 0]]}}, "values": {"volume_Å3_per_atom": 9.93, "density_g_per_cm3": 5.83, "formation_energy_eV_per_atom": -1.403, "band_gap_eV": 1.1, "least_direct_gap_eV": 1.1, "magnetic_order": "none"}, "measured": ["Measured at an unlisted temperature: a = 4.397 Å and c = 2.863 Å (Haines et al., Physics and Chemistry of Minerals, 2000; COD 9006849). The relaxed volume is 7.6% larger. In the measured cell, the relaxed fractional coordinates put every atom within 0.01 Å of its measured place."], "notes_on_the_results": {"notes": ["Relaxed GeO₂: space group P4_2/mnm, 6 atoms in the primitive cell, 9.93 Å³ per atom, 5.83 g/cm³", "Neighbours: Ge has 6 O (4 at 1.91 and 2 at 1.97 Å) [GeO₆ octahedron, angles 80 to 100°]. O has 3 Ge (2 at 1.91 and 1 at 1.97 Å). The shortest Ge–Ge distance is 2.91 Å.", "Formation energy: −1.403 eV per atom, from Ge (space group Fd-3m) and O₂ molecules.", "Magnetism: no moments survive from a start with parallel spins.", "Band gap (revPBE): 1.10 eV, direct, at Γ."]}, "run_times": {"this_calculation": ["revPBE single point, 2 runs (6 atoms): 3 s (576 k-points) and 4 s (160 k-points, spin-polarised) on 4 vCPUs (Intel Xeon).", "revPBE relaxation (6 atoms, 160 k-points, 7 steps): 8 s on 4 vCPUs (Intel Xeon).", "revPBE single point with band energies, 2 runs (6 atoms, 144 k-points): 2 s (bands at 3 k-points) and 4 s (bands at 118 k-points) on 4 vCPUs (Intel Xeon).", "Together these used 84 vCPU-seconds."]}}